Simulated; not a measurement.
{"formula": "RaBi2F8", "space_group": "C2/m", "property": "orbital make-up of the electronic states", "method": {"name": "r²SCAN, with Löwdin's projections of the states", "program": "our DFT code", "known_error": "In our tests on 61 crystals, our DFT code and VASP agreed within 0.05 eV on a centre and 1 point on a share nine times in ten, but another choice of orbitals often changes a share by 10 to 60% of itself, and typically moves a centre by 0.1 eV, or by 0.3 for an early metal's d and 0.7 for a metal's p."}, "notes": ["Our DFT code projects the states on free atoms' orbitals, made orthogonal by Löwdin's method, and our own script averages over energy, so counts and shares are approximate.", "A shell's centre is the mean energy of the middle 80% of its filled states, over all its element's atoms, and its marks are the means around their 10% and 90% points. Its count includes its share of the bonds, so a formally empty shell has one too.", "What a shell has below the lowest energy that is counted, as in the 2s bands of N, O and F, is left out, so its count can be short.", "Energies are from the valence-band top, and states are counted down to −12 eV, or −17 for Bi 6s. A shell may have gaps between its marks, so its centre is a mean and needn't be a level. Weight in a distant band can pull a mark far out, and the centre too.", "The shares of the highest filled and the lowest empty state are means over any states that are degenerate with them. Those within 0.3 eV can differ, since a flatter band nearby can outweigh that state.", "The rest of the states lies in shells that aren't named, such as most elements' outer s, or in no orbital, as between the atoms. Most metals' empty p shells aren't projected on, so their neighbours' counts and shares take in part of that weight.", "The empty d shell of Ra is projected on for the shares, and not for the counts.", "The d shell of Ra is wide enough to take in part of the neighbours' states, so its weight in the filled states can be too high.", "These states are calculated without spin–orbit coupling, which would split Bi 6p.", "The remaining notes are on the crystal's structure and ground state.", "Nearly all the compounds of Ra from which the hull is built are copies of like elements' compounds, so a missing competing phase is likelier than usual.", "Without spin–orbit coupling, the gap in r²SCAN of a compound of Pb, Bi or Po can be far wider than the real one, as it is in PbTe and Bi₂Te₃.", "With spin–orbit coupling a gap in r²SCAN is usually too narrow, so it needn't be nearer the real one than the gap without."], "values": {"filled_shells": {"Bi 6s": {"electrons_per_atom": 1.9, "centre_eV": -7.25, "lower_mark_eV": -9.4, "upper_mark_eV": -0.5}, "Bi 6p": {"electrons_per_atom": 0.9, "centre_eV": -4.21, "lower_mark_eV": -4.8, "upper_mark_eV": -3.2}, "F 2p": {"electrons_per_atom": 5.7, "centre_eV": -2.79, "lower_mark_eV": -4.6, "upper_mark_eV": -1.6}}, "shares_within_0.3_eV_of_the_valence_band_top_percent": {"F 2p": 70, "Bi 6s": 28, "the rest": 1}, "shares_within_0.3_eV_of_the_conduction_band_bottom_percent": {"Bi 6p": 73, "F 2p": 10, "Ra 6d": 5, "the rest": 12}, "shares_of_the_highest_filled_state_percent": {"F 2p": 70, "Bi 6s": 29, "the rest": 1}, "shares_of_the_lowest_empty_state_percent": {"Bi 6p": 65, "F 2p": 13, "Ra 6d": 9, "the rest": 13}}, "structure": {"cell": {"a": 7.224, "b": 10.941, "c": 4.418, "beta": 99.84}, "sites": [["Ra", "2a", 0, 0, 0], ["Bi", "4h", 0, 0.3247, 0.5], ["F", "4g", 0, 0.2569, 0], ["F", "4i", 0.3906, 0, 0.2181], ["F", "8j", 0.1862, 0.138, 0.5603]], "relaxed_in": "r²SCAN", "starting_structure": "a guess, made by putting other elements into another crystal's structure, with its cell estimated from like compounds, by learned potentials and a fit to DFT's volumes"}, "ground_state": {"method": "r²SCAN", "program": "our DFT code", "energy_above_hull_meV_per_atom": 0, "magnetic_order": "none"}, "run_times": {"this_property": ["Our DFT code, r²SCAN single point with density of states, 2 runs (11 atoms, 150 k-points, 1,300-point k-mesh for the density of states): 34 to 38 s each on 16 vCPUs (Intel Xeon).", "Of these, the runs added for the analysis of the shells (methods run: r²SCAN) used 10 vCPU-minutes.", "Of these, the runs added for the analysis of the band edges (methods run: r²SCAN) used 9.1 vCPU-minutes.", "A calculation may also rest on runs that weren't added for it."]}}